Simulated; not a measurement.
{"property": "binding energies and charge levels of a defect pair", "host": "α-Al₂O₃", "formula": "Al2O3", "space_group": "R-3c", "defect": "Hf on a site of Al next to Zn on a site of Al", "symbol": "Hf_Al–Zn_Al", "method": "The defects' values and the gaps are calculated by DFT, and not measured. The main ones are the hybrid HSE06's, with PBE0's and r²SCAN's beside them where those were obtained. The program is the DFT code, a plane-wave PAW code, at 420 eV, with one mean-value k-point in each supercell. In every functional the cell is held at r²SCAN's lattice, and the host's sites and the distances between them are r²SCAN's. At each charge r²SCAN relaxed many starts in the small cell (sites, bonds made or broken, spins and random moves), and the best of those in the main cell. HSE06 then relaxed the best few at the charges that might be stable, with further starts where a carrier might settle on one atom. PBE0, whose gap is wider, relaxed HSE06's lowest states again. Charged cells have Kumagai and Oba's correction (Phys. Rev. B 89, 195205), by our own code, with the static permittivity. Band edges are the perfect crystal's in the same functional, a hybrid's from a coarse mesh plus r²SCAN's change to a fine one, and they aren't shifted to the measured gap. As a check of the size, r²SCAN's lowest structures were relaxed again in the large cell. There is no spin–orbit coupling, dispersion term or vibrational energy. Each run's spin is collinear and fixed. Open shells with no net spin were tried only on dangling bonds in a covalent crystal, or where some moments had turned over by themselves. Holes on separate anions were mostly tried only with parallel spins, so their net spin is undecided.", "known_error": "Against 60 measured levels of pairs, most of them in Si and none a deep one in an oxide, this method's HSE06 missed by 0.09 eV on average and by at most 0.42, so close levels or spins may be in the wrong order, and 14 of the 60 came out metastable or at or beyond a band's edge. Against 18 measured binding energies HSE06 missed by 0.21 eV on average and by at most 0.74, nearly always binding too strongly. Other functionals' values weren't checked against measurements. Levels in wide-gap oxides and nitrides are probably less sure, since they move with the share of exact exchange. The large cell moved about 95% of r²SCAN's levels and bindings by 0.09 eV or less, though it tends to move a layered host's further. Searching 61 defects again, with three times the random moves, found a lower state in HSE06 for 5 of them, by 0.2 to 0.5 eV, and at 7 of 183 stable charges.", "definitions": "The two parts are nearest neighbours of their kinds of site, and an interstitial lies beside its partner or on an atom beside it. A binding energy is the separate parts' energy less the pair's, so it's positive where they attract. At a fixed charge the parts share it in the cheapest way that their counted states allow, which may leave a hole (h⁺) or an electron (e⁻) to the crystal. At a given Fermi level each has its own stable charge, and electrons come and go at that level. A neutral defect is the lowest of its neutral state and its charged ones with their carriers given to the crystal, at the band's edge or self-trapped. Each charge has the lowest sites, shape and spin that were found for it, so a level may join states on unlike sites. Levels are thermodynamic. Stable charges, structures and unlabelled values are HSE06's. A level at or just beyond an edge is of a localised state, and may lie inside the real gap, above all where HSE06's is too narrow. Another functional's values are for the same charges, from its own valence band, and may lie outside its own gap. They're left out where no such state was obtained in it, or its lowest isn't counted. A state isn't counted if a carrier has over 30% of its weight spread on the far half of the atoms, so shallow, hydrogen-like levels are missing, and such a donor or acceptor shows as charged across the gap. Nor is one in which the host breaks down at an extreme charge, by joining its anions with more holes than the parts bring or by further atoms leaving their sites, though most that have a milder charge's shape do count, as do most pairs with v_O at +2. Such states weren't searched in full. A state's energy is its cell's less the perfect cell's, with its electrons exchanged at the valence band's top and no reservoir for its atoms. Its nearest atoms are in Å from its middle. An atom's moment is the spin in its share of the cell, which can be a neighbour's dangling bond's. A small v is a vacancy.", "notes_with_values_in_HSE06_unless_they_name_another_method": ["Some of these results are doubtful; see the notes after them."], "band_gap_eV": {"HSE06": 8.11, "PBE0": 8.86, "r2SCAN": 7.14}, "binding_energies": {"at_fixed_charge": [{"reaction": "Hf_Al(+1) + Zn_Al(+1) → Hf_Al–Zn_Al(+2)", "binding_eV": {"HSE06": -0.21, "PBE0": -0.17, "r2SCAN": -0.31, "r2SCAN_in_the_large_cell": -0.25}}, {"reaction": "Hf_Al(+1) + Zn_Al(0) → Hf_Al–Zn_Al(+1)", "binding_eV": {"HSE06": 0.14, "PBE0": 0.14, "r2SCAN": 0.17, "r2SCAN_in_the_large_cell": 0.19}}, {"reaction": "Hf_Al(+1) + Zn_Al(-1) → Hf_Al–Zn_Al(0)", "binding_eV": {"HSE06": 0.77, "PBE0": 0.77, "r2SCAN": 0.77, "r2SCAN_in_the_large_cell": 0.79}}, {"reaction": "Hf_Al(0) + Zn_Al(-1) → Hf_Al–Zn_Al(-1)", "binding_eV": {"HSE06": 0.21, "PBE0": 0.22, "r2SCAN": 0.22, "r2SCAN_in_the_large_cell": 0.25}}, {"reaction": "Hf_Al(-1) + Zn_Al(-1) → Hf_Al–Zn_Al(-2)", "binding_eV": {"HSE06": -0.04, "PBE0": -0.05, "r2SCAN": 0.08, "r2SCAN_in_the_large_cell": 0.1}}], "by_fermi_level_in_HSE06": [{"fermi_level": "the valence band's top", "reaction": "Hf_Al(+1) + Zn_Al(+1) → Hf_Al–Zn_Al(+2)", "binding_eV": {"HSE06": -0.21}}, {"fermi_level": "mid-gap", "reaction": "Hf_Al(+1) + Zn_Al(-1) → Hf_Al–Zn_Al(0)", "binding_eV": {"HSE06": 0.77}}, {"fermi_level": "the conduction band's bottom", "reaction": "Hf_Al(-2) + Zn_Al(-1) → Hf_Al–Zn_Al(-2) + e⁻", "binding_eV": {"HSE06": -0.17}}], "between_neutral_defects_in_HSE06": {"binding_eV": {"HSE06": 6.52}, "with_their_carriers_in_the_crystal": []}, "further_apart_in_r2SCAN": {"charge": 0, "about": "Some pairings beyond nearest neighbours, on the nearest pair's kinds of site, each relaxed once at its spin, with no search. A negative energy means that it's bound more strongly.", "pairings": [{"sites_apart_Å": 3.85, "energy_above_the_nearest_pair_eV": {"r2SCAN": 0.39}}]}}, "stable_charges_in_HSE06": [2, 1, 0, -1, -2], "charge_transition_levels": [{"transition": "(+2/+1)", "above_valence_band_eV": {"HSE06": 0.21, "PBE0": 0.61, "r2SCAN": -0.24, "r2SCAN_in_the_large_cell": -0.19}, "below_conduction_band_in_HSE06_eV": 7.9}, {"transition": "(+1/0)", "above_valence_band_eV": {"HSE06": 0.39, "PBE0": 0.75, "r2SCAN": 0.16, "r2SCAN_in_the_large_cell": 0.17}, "below_conduction_band_in_HSE06_eV": 7.71}, {"transition": "(0/-1)", "above_valence_band_eV": {"HSE06": 7.33, "PBE0": 7.72, "r2SCAN": 6.5, "r2SCAN_in_the_large_cell": 6.48}, "below_conduction_band_in_HSE06_eV": 0.78}, {"transition": "(-1/-2)", "above_valence_band_eV": {"HSE06": 7.69, "PBE0": 8.08, "r2SCAN": 6.87, "r2SCAN_in_the_large_cell": 6.86}, "below_conduction_band_in_HSE06_eV": 0.42}], "parts_alone": {"Hf_Al": {"stable_charges_in_HSE06": [1, 0, -1, -2], "charge_transition_levels": [{"transition": "(+1/0)", "above_valence_band_eV": {"HSE06": 6.77, "PBE0": 7.17, "r2SCAN": 5.95, "r2SCAN_in_the_large_cell": 5.94}, "below_conduction_band_in_HSE06_eV": 1.33}, {"transition": "(0/-1)", "above_valence_band_eV": {"HSE06": 7.43, "PBE0": 7.82, "r2SCAN": 6.73, "r2SCAN_in_the_large_cell": 6.71}, "below_conduction_band_in_HSE06_eV": 0.67}, {"transition": "(-1/-2)", "above_valence_band_eV": {"HSE06": 7.98, "PBE0": 8.37, "r2SCAN": 7.19, "r2SCAN_in_the_large_cell": 7.16}, "below_conduction_band_in_HSE06_eV": 0.13}]}, "Zn_Al": {"stable_charges_in_HSE06": [1, 0, -1], "charge_transition_levels": [{"transition": "(+1/0)", "above_valence_band_eV": {"HSE06": 0.56, "PBE0": 0.92, "r2SCAN": 0.24, "r2SCAN_in_the_large_cell": 0.25}, "below_conduction_band_in_HSE06_eV": 7.55}, {"transition": "(0/-1)", "above_valence_band_eV": {"HSE06": 1.02, "PBE0": 1.38, "r2SCAN": 0.76, "r2SCAN_in_the_large_cell": 0.77}, "below_conduction_band_in_HSE06_eV": 7.09}]}}, "states": [{"method": "HSE06", "charge": 2, "stable_for_fermi_levels_eV": [0.0, 0.21], "net_spin_μB": 2, "structure": "One Hf lies on a 6-fold site of Al, with 6 O at 1.97 to 2.14 Å. One Zn lies 0.36 Å from a 6-fold site of Al, with 4 O at 1.88 to 2.11 Å. Those two atoms are 3.58 Å apart. Its largest moments, in μB, are 0.71 on O and 0.69 on O.", "energy_eV": {"HSE06": -17961.494}, "of_which_Kumagai_Oba_correction_eV": 1.158, "nearest_atoms": ["Hf -1.16 -0.67 1.19", "Zn 1.16 0.67 -1.19", "O 2.16 2.20 -1.63", "O 2.00 -0.93 -1.72", "O -0.66 0.84 -1.67", "O -2.03 -2.28 0.46", "O -2.20 0.85 0.46", "O 0.71 -0.50 0.52", "O -0.48 -1.98 2.70", "O -0.41 0.62 2.71", "O -2.68 -0.63 2.68", "O 0.34 2.08 0.66", "O 2.81 0.79 0.71"], "next_state_found": {"method": "HSE06", "higher_by_eV": {"HSE06": 0.13}, "net_spin_μB": 2, "structure": "One Hf lies on a 6-fold site of Al, with 6 O at 1.97 to 2.12 Å. One Zn lies on a 6-fold site of Al, with 6 O at 1.91 to 2.30 Å. Those two atoms are 3.21 Å apart. Its largest moments, in μB, are 0.62 on O, 0.32 on O, 0.23 on O, 0.21 on O, 0.18 on O and 0.15 on Zn."}}, {"method": "HSE06", "charge": 1, "stable_for_fermi_levels_eV": [0.21, 0.39], "net_spin_μB": 1, "structure": "One Hf lies on a 6-fold site of Al, with 6 O at 1.99 to 2.10 Å. One Zn lies on a 6-fold site of Al, with 6 O at 1.91 to 2.19 Å. Those two atoms are 2.85 Å apart. Its largest moments, in μB, are 0.40 on O, 0.11 on Zn and 0.10 on O.", "energy_eV": {"HSE06": -17961.289}, "of_which_Kumagai_Oba_correction_eV": 0.408, "nearest_atoms": ["Hf -0.01 -0.02 1.42", "Zn 0.01 0.02 -1.42", "O -1.02 1.46 -2.15", "O 1.78 0.10 -2.15", "O -0.79 -1.61 -2.14", "O -1.00 -1.52 2.27", "O 1.80 -0.12 2.26", "O -0.81 1.60 2.26", "O 0.81 -1.37 0.07", "O -1.58 -0.04 0.06", "O 0.76 1.36 0.04"], "next_state_found": {"method": "HSE06", "higher_by_eV": {"HSE06": 0.03}, "net_spin_μB": 1, "structure": "One Hf lies on a 6-fold site of Al, with 6 O at 1.96 to 2.17 Å. One Zn lies 0.31 Å from a 6-fold site of Al, with 5 O at 1.88 to 2.27 Å. Those two atoms are 3.01 Å apart. Its largest moments, in μB, are 0.59 on O and 0.28 on O."}}, {"method": "HSE06", "charge": 0, "stable_for_fermi_levels_eV": [0.39, 7.33], "net_spin_μB": 0, "structure": "One Hf lies on a 6-fold site of Al, with 6 O at 2.02 to 2.05 Å. One Zn lies 0.32 Å from a 6-fold site of Al, with 6 O at 1.90 to 2.31 Å. Those two atoms are 2.93 Å apart.", "energy_eV": {"HSE06": -17960.896}, "of_which_Kumagai_Oba_correction_eV": 0, "nearest_atoms": ["Hf 0.00 0.00 1.46", "Zn 0.00 0.00 -1.46", "O -1.02 1.51 -2.02", "O -0.79 -1.64 -2.02", "O 1.81 0.13 -2.02", "O 1.79 -0.11 2.40", "O -0.99 -1.49 2.40", "O -0.79 1.60 2.40", "O 0.83 -1.38 0.19", "O 0.78 1.41 0.19", "O -1.61 -0.03 0.19"], "next_state_found": {"method": "HSE06", "higher_by_eV": {"HSE06": 0.13}, "net_spin_μB": 0, "structure": "One Hf lies on a 6-fold site of Al, with 6 O at 1.94 to 2.17 Å. One Zn lies on a 6-fold site of Al, with 6 O at 1.89 to 2.27 Å. Those two atoms are 2.88 Å apart."}}, {"method": "HSE06", "charge": -1, "stable_for_fermi_levels_eV": [7.33, 7.69], "net_spin_μB": 1, "structure": "One Hf lies on a 6-fold site of Al, with 6 O at 1.96 to 2.21 Å. One Zn lies on a 6-fold site of Al, with 6 O at 1.91 to 2.25 Å. Those two atoms are 2.82 Å apart. Its largest moments, in μB, are 0.64 on Hf.", "energy_eV": {"HSE06": -17953.567}, "of_which_Kumagai_Oba_correction_eV": -0.073, "nearest_atoms": ["Hf -0.02 -1.35 0.41", "Zn 0.02 1.35 -0.41", "O 1.04 2.82 -1.08", "O -1.79 1.42 -1.06", "O 0.84 -0.24 -1.19", "O -0.86 0.17 1.30", "O 1.90 -1.56 1.17", "O -1.04 -3.00 1.17", "O -1.53 -1.50 -1.13", "O 1.52 1.31 1.20", "O 0.79 -2.76 -1.09", "O -0.75 2.66 1.21"], "next_state_found": {"method": "HSE06", "higher_by_eV": {"HSE06": 0.14}, "net_spin_μB": 1, "structure": "One Zn lies on a 6-fold site of Al, with 6 O at 1.93 to 2.24 Å. One Hf lies on a 6-fold site of Al, with 6 O at 1.96 to 2.19 Å. Those two atoms are 3.50 Å apart. Its largest moments, in μB, are 0.62 on Hf."}}, {"method": "HSE06", "charge": -2, "stable_for_fermi_levels_eV": [7.69, 8.11], "net_spin_μB": 0, "structure": "One Hf lies 0.40 Å from a 6-fold site of Al, with 6 O at 2.03 to 2.21 Å and 1 Zn at 2.53 Å. One Zn lies on a 6-fold site of Al, with 3 O at 1.98 Å and 1 Hf at 2.53 Å. Those two atoms are 2.53 Å apart.", "energy_eV": {"HSE06": -17945.879}, "of_which_Kumagai_Oba_correction_eV": 0.199, "nearest_atoms": ["Hf 0.00 0.00 1.26", "Zn 0.00 0.00 -1.26", "O -1.06 1.54 -1.92", "O -0.81 -1.69 -1.92", "O 1.86 0.15 -1.92", "O 0.90 -1.68 0.57", "O 1.01 1.62 0.57", "O -1.90 0.06 0.57", "O 1.80 -0.16 2.53", "O -1.04 -1.48 2.53", "O -0.76 1.64 2.53"], "next_state_found": {"method": "HSE06", "higher_by_eV": {"HSE06": 0.09}, "net_spin_μB": 0, "structure": "One Hf lies on a 6-fold site of Al, with 6 O at 1.99 to 2.24 Å. One Zn lies on a 6-fold site of Al, with 6 O at 1.93 to 2.20 Å. Those two atoms are 3.43 Å apart. Of the host's other atoms, these have drawn apart: O–Al from 1.97 to 2.79 Å, O–Al from 1.97 to 2.86 Å and O–Al from 1.97 to 2.82 Å."}}, {"method": "HSE06", "charge": -3, "stable_for_fermi_levels_eV": null, "net_spin_μB": 1, "structure": "One Hf lies on a 6-fold site of Al, with 6 O at 2.00 to 2.28 Å. One Zn lies on a 6-fold site of Al, with 6 O at 1.99 to 2.36 Å. Those two atoms are 2.80 Å apart. Of the host's other atoms, these have drawn apart: O–Al from 1.97 to 2.93 Å, O–Al from 1.97 to 2.92 Å and Al–O from 1.97 to 2.79 Å. Its largest moments, in μB, are 0.45 on Hf and 0.16 on Zn.", "energy_eV": {"HSE06": -17937.584}, "of_which_Kumagai_Oba_correction_eV": 0.722}, {"method": "HSE06", "charge": -4, "stable_for_fermi_levels_eV": null, "net_spin_μB": 0, "structure": "One Hf lies on a 6-fold site of Al, with 6 O at 1.92 to 2.25 Å. One Zn lies 0.49 Å from a 6-fold site of Al, with 6 O at 2.02 to 2.51 Å and 1 Al at 2.45 Å. Those two atoms are 2.66 Å apart. Of the host's other atoms, these have drawn apart: Al–O from 1.97 to 2.61 Å, Al–O from 1.97 to 2.92 Å and Al–O from 1.97 to 2.93 Å.", "energy_eV": {"HSE06": -17929.016}, "of_which_Kumagai_Oba_correction_eV": 1.613}], "search": {"charges_tried": [-4, -3, -2, -1, 0, 1, 2], "r2SCAN_relaxations_in_the_small_cell": 369, "r2SCAN_relaxations_in_the_main_cell": 53, "HSE06_relaxations": 32}, "host_crystal": {"lattice": "relaxed in r²SCAN", "primitive_cell_Å": ["-4.7587 0.0000 0.0000", "2.3794 -4.1212 0.0000", "-2.3794 1.3737 4.3315"], "atoms_Å": ["Al -4.7587 0.0000 1.9243", "Al 0.0000 -2.7474 2.4072", "Al -2.3794 -1.3737 0.2415", "Al -2.3794 -1.3737 4.0901", "O -3.3008 0.0000 3.2487", "O -1.4579 -2.7474 1.0829", "O -3.1083 -2.8586 3.2487", "O -1.6504 0.1112 1.0829", "O -0.7289 -1.2626 3.2487", "O -4.0298 -1.4849 1.0829"], "static_permittivity_in_r2SCAN_xx_yy_zz": [9.3, 9.3, 11.3], "supercells": {"small": {"atoms": 80, "nearest_image_Å": 9.5}, "main": {"atoms": 190, "nearest_image_Å": 12.7, "matrix": [[-2, -3, -1], [0, 2, -1], [3, 0, -1]], "k_point": [0.23, -0.23, -0.25]}, "large": {"atoms": 380, "nearest_image_Å": 16.1}}}, "notes_on_the_results": {"notes_with_values_in_HSE06_unless_they_name_another_method": ["Hf_Al–Zn_Al(-2) was, in r²SCAN, 0.20 eV lower with its parts further apart, which isn't counted.", "Hf_Al(-2) has more electrons than such parts usually hold, near the conduction band, so some may be the host's own.", "Hf_Al(-3) has a state in which atoms of the host have left their sites to take the further electrons, which isn't counted. It would lie under the more positive charges for a Fermi level above 7.97 eV."]}, "run_times": ["search of many r²SCAN relaxations, four at a time, in the small cell, 10 runs (80 atoms): 324 to 988 s each on 16 vCPUs (AMD EPYC).", "r²SCAN relaxation, in the main cell, 55 runs: 32 to 195 s each on 8 vCPUs (AMD EPYC, Intel Xeon).", "HSE06 band edges, in the primitive cell (10 atoms): 9 s on 32 vCPUs (AMD EPYC).", "r²SCAN band edges, in the primitive cell, 2 runs (10 atoms): 8 to 29 s each on 32 vCPUs (AMD EPYC).", "HSE06 relaxation, in the main cell, 33 runs: 5 to 20 s each on one H100.", "r²SCAN relaxation, in the large cell: 32 s on 32 vCPUs (AMD EPYC).", "r²SCAN relaxation, in the large cell, 6 runs: 6 to 13 s each on one H100.", "PBE0 relaxation, in the main cell, 7 runs: 5 to 12 s each on one H100.", "PBE0 band edges, in the primitive cell (10 atoms): 10 s on 32 vCPUs (AMD EPYC)."]}